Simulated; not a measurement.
{"formula": "SrGa6", "space_group": "P4/mmm", "property": "plasma frequency and Fermi velocity", "method": {"name": "r²SCAN", "program": "The DFT code and BoltzTraP2 26.3.1", "known_error": "In our tests on 28 metals, its plasma frequencies missed the measured ones by 13% in the median and were mostly too high, most of all in the magnets Fe and FeSn, at 1.7 and 2.6 times the measured."}, "notes": ["BoltzTraP2 interpolated the bands from 354 irreducible k-points. The sums over the Fermi surface are at 300 K, without spin–orbit coupling. The plasma frequency is Drude's, unscreened. All electrons are taken to have one mean free path λ, which isn't calculated. Correlations that make electrons heavier are left out."], "structure": {"cell": {"a": 4.341, "c": 7.754}, "sites": [["Sr", "1a", 0, 0, 0], ["Ga", "2h", 0.5, 0.5, 0.1639], ["Ga", "4i", 0, 0.5, 0.342]], "relaxed_in": "r²SCAN", "starting_structure": "a calculated one, made by putting other elements into a structure from the Materials Project or the Crystallography Open Database and relaxing it with the learned potential PET-OMat"}, "values": {"plasma_frequency_eV": 5.2, "rms_fermi_velocity_1e5_m_per_s": 8.7, "resistivity_times_mean_free_path_1e-16_ohm_m2": 16.6, "lowest_plasma_frequency_eV": 2.99, "highest_plasma_frequency_eV": 6.0, "resistivity_times_mean_free_path_along_best_axis_1e-16_ohm_m2": 12.9, "resistivity_times_mean_free_path_along_worst_axis_1e-16_ohm_m2": 39.8}, "ground_state": {"method": "r²SCAN", "program": "dft", "energy_above_hull_meV_per_atom": 43, "magnetic_order": "none"}, "notes_on_the_results": {"notes": ["The plasma frequency is 6.00 eV in the ab plane and 2.99 along c, with a root mean square of 5.20. On their own k-mesh, these sums have 0.29 states per eV and atom at the Fermi level.", "The resistivity times λ is 12.9 × 10⁻¹⁶ Ω m² in the ab plane and 39.8 along c, with a harmonic mean of 16.6.", "The remaining notes are on the crystal's structure and ground state.", "The crystal's relaxation began in space group P4/nbm with 14 atoms in the primitive cell, and ended within 0.03 Å of the higher symmetry of space group P4/mmm."]}, "run_times": {"this_property": ["r²SCAN single point with band energies, 2 runs (7 atoms, 294 k-points): 17 s (bands at 60 k-points) and 19 s (bands at 147 k-points) on 4 vCPUs (Intel Xeon).", "r²SCAN single point with band energies, 3 runs (7 atoms, 294 k-points): from 8 s (bands at 354 k-points) to 16 s (bands at 320 k-points) on 16 vCPUs, summing to 36 s.", "BoltzTraP2, band interpolation and Boltzmann transport, 3 runs (7 atoms, 5 bands): from 9 s (354 irreducible k-points) to 11 s (147 irreducible k-points) on 4 vCPUs (AMD EPYC), summing to 30 s.", "Together these used 14 vCPU-minutes."]}}